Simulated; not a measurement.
{"formula": "Zr2Ta4Zn3C3", "space_group": "C2/c", "property": "Bader charges", "method": {"name": "r²SCAN, with Bader's analysis of the density", "program": "our DFT code", "known_error": "In our tests on over 100 crystals, our DFT code's and VASP's mean charges of an element differed by 0.01 e in the median, and by about 0.3 e at most, in perchlorates, where our DFT code's match a calculation with all the electrons."}, "notes": ["A Bader charge is not an oxidation state: in a salt it's usually smaller, and in an alloy it also counts how the atoms share the space.", "Our own script averages the atoms' charges, and gives any maximum of the density on a bond between two like atoms of a non-metal or metalloid to those atoms.", "Electrons between the atoms, as in an electride, count as an atom's unless the density has a maximum there.", "The values leave out spin–orbit coupling."], "caution": "The crystal's structure or ground state is in some doubt; see the notes after the results.", "structure": {"cell": {"a": 9.47, "b": 5.458, "c": 14.157, "beta": 103.1}, "sites": [["Zr", "8f", 0.0443, 0.0809, 0.8935], ["Ta", "8f", 0.1114, 0.4088, 0.0834], ["Ta", "8f", 0.2254, 0.42, 0.4166], ["Zn", "4e", 0, 0.4439, 0.25], ["Zn", "8f", 0.2364, 0.1513, 0.2517], ["C", "4c", 0.25, 0.25, 0], ["C", "8f", 0.0839, 0.2519, 0.5]], "relaxed_in": "r²SCAN", "starting_structure": "a calculated one from the Open Quantum Materials Database"}, "values": {"mean_charges_e": {"Zr": 1.63, "Ta": 1.25, "Zn": -0.71, "C": -2.04}, "mean_basin_volumes_Å3": {"Zr": 14.7, "Ta": 14.4, "Zn": 18.6, "C": 11.8}}, "ground_state": {"method": "r²SCAN", "program": "our DFT code", "energy_above_hull_meV_per_atom": 38, "magnetic_order": "none", "kind_of_order_is_decided_in_this_method": false}, "notes_on_the_results": {"notes": ["The remaining notes are on the crystal's structure and ground state.", "The magnetic order is undecided, since the lowest states are too close to rank with confidence."]}, "run_times": {"this_property": ["Our DFT code, r²SCAN single point with Bader charges (24 atoms, 243 k-points): 51 s on 16 vCPUs (Intel Xeon)."]}}